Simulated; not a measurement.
{"formula": "PbSe2", "space_group": "C2/m", "property": "relaxed structure and formation energy", "method": {"name": "r²SCAN+rVV10", "program": "dft"}, "notes": ["The values with spin–orbit coupling rest on a further run, with no atom moved. All the others leave it out. In our tests on four compounds of Pb, formation energies lay 0.12 eV per atom below measured enthalpies on average without the coupling, and 0.03 below with it.", "The hull is built from a list of measured and predicted phases of these elements, in the same method. Most of those were relaxed by a learned potential and then loosely by DFT, which in a few left the potential's cell as it was.", "Without spin–orbit coupling, which lowers free atoms of Tl, Pb, Bi and Po, the cohesive energy is too high.", "A label such as Se1 counts that element's sites, in the structure's order.", "The formation energy is relative to fcc Pb and trigonal Se.", "With spin–orbit coupling a gap in r²SCAN+rVV10 is usually too narrow, so it needn't be nearer the real one than the gap without."], "caution": "Some of these results are doubtful; see the notes after them.", "structure": {"cell": {"a": 10.171, "b": 4.447, "c": 8.493, "beta": 110.53}, "sites": [["Pb", "4i", 0.2, 0, 0.2301], ["Se", "4i", 0.1231, 0, 0.5349], ["Se", "4i", 0.4898, 0, 0.1355]], "relaxed_in": "r²SCAN+rVV10", "before_relaxation": {"source": "a calculated one from the Alexandria database", "space_group": "C2/m", "cell": {"a": 10.17, "b": 4.533, "c": 8.872, "beta": 109.2}, "sites": [["Pb", "4i", 0.2095, 0, 0.2398], ["Se", "4i", 0.1237, 0, 0.5293], ["Se", "4i", 0.5, 0, 0.1353]]}}, "values": {"formation_energy_eV_per_atom": -0.348, "energy_above_hull_meV_per_atom": 98, "cohesive_energy_eV_per_atom": 3.18, "band_gap_eV": 0.64, "gap_is_direct": false, "least_direct_gap_eV": 0.7, "density_g_per_cm3": 6.74, "volume_Å3_per_atom": 29.98, "magnetic_order": "none", "formation_energy_with_spin_orbit_eV_per_atom": -0.282, "band_gap_with_spin_orbit_eV": 0.52, "least_direct_gap_with_spin_orbit_eV": 0.55, "dimensions_of_bonding": 3, "is_polar": false, "nearest_neighbours_Å": {"Se–Se": 2.36, "Pb–Se": 2.96}, "neighbours": {"Pb": "6 Se at 2.96 to 3.31 Å [2 more Se at 3.76 Å]", "Se1": "1 Se at 2.36 Å and 3 Pb (1 at 2.96 and 2 at 3.11 Å)", "Se2": "1 Se at 2.38 Å and 3 Pb (2 at 2.99 and 1 at 3.31 Å)"}, "lowest_mixture_of_other_formulas": [{"formula": "PbSe", "space_group": "Fm-3m", "share_of_atoms": 0.667, "formation_energy_eV_per_atom": -0.669, "structure_is_from": "the Materials Project"}, {"formula": "Se", "share_of_atoms": 0.333}], "energy_above_that_mixture_meV_per_atom": 98}, "notes_on_the_results": {"notes": ["DFT reaches this structure both by itself and after a learned potential has taken the relaxation's first steps. No distortion of lower symmetry was looked for, except any that an order of spins or orbitals brings, so the crystal may be unstable against one.", "With a gap as narrow as this crystal's, r²SCAN+rVV10 can put the wrong valley lowest, as it does in Ge.", "Through its 6 Se, Pb shares edges with 4 Pb, and corners with 4 Pb (Pb–Se–Pb 123°).", "Another structure of this formula, one from the Materials Project in space group I4/mcm, lies 68 meV per atom below the crystal. That structure has a formation energy of −0.416 eV per atom and 26.7 Å³ per atom, and is listed with 6 atoms in its primitive cell. On its own mesh of k-points, that structure's gap is 0.1 eV in r²SCAN+rVV10 (a full calculation, which looks between those k-points, may find it up to 1 eV narrower, or closed). The Materials Project or the COD lists a sample in that space group.", "No moments survive from a start with parallel spins.", "The band gap is indirect, from the zone-boundary point k = (1, 0, 0) to a point near k = (0.93, 0, −0.6). The least direct gap lies at a point near k = (0.95, 0, −0.63). Here k is in the reciprocal axes of the conventional cell.", "Spin–orbit coupling changes the gap by at most a third, and on average narrows the direct gaps by under a third of the least one, so the bands are taken not to be inverted by it.", "Spin–orbit coupling narrows the gap in r²SCAN+rVV10 little, if at all. In our tests on such compounds of Pb, Bi or Po, that gap was typically 20 to 30% narrower than HSE06's, which may itself be too wide."], "on_the_method": {"known_error": "On compounds with a large volume per atom in our tests, it missed measured formation enthalpies by 0.06 eV per atom and volumes by 1.7% on average. Its competing phases and elements may have used any of our builds. Put on one zero, their energies agreed within 0.13 meV per atom in nine of ten, but about one magnetic run in fifty ended in another state."}}, "run_times": {"relaxation_and_ground_state": ["The learned potential PET-MAD, first guess at the structure, which DFT may not use (6 atoms): 18 s on 4 vCPUs (AMD EPYC).", "r²SCAN+rVV10 single point, 4 runs (6 atoms): from 6 s (72 k-points) to 19 s (240 k-points) on 4 vCPUs (AMD EPYC), summing to 50 s.", "r²SCAN+rVV10 relaxation (6 atoms, 98 k-points, 9 steps): 8 s on 16 vCPUs (AMD EPYC).", "r²SCAN+rVV10 relaxation (6 atoms, 50 k-points, 9 steps): 19 s on 4 vCPUs (AMD EPYC).", "r²SCAN+rVV10 single point with band energies (6 atoms, 120 k-points, bands at 219 k-points): 9 s on 16 vCPUs (AMD EPYC).", "r²SCAN+rVV10 single point with band energies, 3 runs (6 atoms, 120 k-points): from 12 s (bands at 22 k-points) to 17 s (bands at 69 k-points) on 4 vCPUs, summing to 42 s.", "r²SCAN+rVV10+SOC single point with band energies, 2 runs (6 atoms, 72 k-points): 8 s (bands at 14 k-points) and 9 s (with a search for the band edges over many further k-points) on 16 vCPUs (AMD EPYC).", "Together these used 18 vCPU-minutes."]}}